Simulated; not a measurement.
{"formula": "YAgZrS4", "space_group": "Imma", "property": "surface energy and band edges", "of": {"face": "(0 0 1)", "terminations": ["Zr2S4, with Ag at 1.34 Å beneath it as cut", "Ag, with 2 S at 1.21 Å beneath it as cut"]}, "method": {"name": "r²SCAN on a slab, with HSE06 for the band edges that are marked so", "program": "dft", "known_error": "In our tests on ten faces, ionisation energies were on average 0.4 eV off in HSE06 and 0.8 in r²SCAN, and up to 1.1 and 1.7 too low (MgO), and seven faces' affinities 0.3 and 0.4 eV off on average, and up to 0.9 and 1.2; the surface energy is untested."}, "notes": ["The band edges are the crystal's own, and leave out the face's states in the gap, which either side may hold.", "The cut breaks 3.3 Ag–S (2.56 Å), 3.3 Y–S (2.75 Å) and 3.3 Zr–S (2.56 Å) bonds per nm², for the two new faces together.", "The slab's two sides differ, so its energy and stress are their means, and any pair of numbers is in the order of the terminations.", "The slab is bare and stoichiometric. A learned potential (PET-OMat) chose its cut and starting positions, from which r²SCAN relaxed it, with its middle held. A reconstruction may have been missed.", "The remaining notes are on the crystal's structure and ground state.", "r²SCAN puts Cu's and Ag's filled d levels too high, so such a compound's gap is typically 0.6 to 1.1 eV too narrow, and can close."], "caution": "Some of these results are doubtful; see the notes after them.", "structure": {"cell": {"a": 7.612, "b": 7.895, "c": 11.025}, "sites": [["Ag", "4e", 0, 0.25, 0.6283], ["Y", "4a", 0, 0, 0], ["Zr", "4c", 0.25, 0.25, 0.25], ["S", "8h", 0, 0.0256, 0.2485], ["S", "8i", 0.243, 0.25, 0.0181]], "relaxed_in": "r²SCAN", "starting_structure": "a calculated one from the Alexandria database", "slab": {"atoms": 42, "thickness_A": 16.5, "surface_cell": {"a": 7.61, "b": 7.89, "gamma": 90.0}}}, "values": {"mean_surface_energy_J_per_m2": 0.63, "ionisation_energy_eV": [5.87, 5.42], "electron_affinity_eV": [4.98, 4.53], "ionisation_energy_hse06_eV": [6.24, 5.81], "electron_affinity_hse06_eV": [4.79, 4.35], "filled_surface_states_above_valence_top_eV": 0.38, "mean_tensile_surface_stress_averaged_over_directions_N_per_m": -0.2, "outer_atoms_move_out_from_slab_middle_A": [{"S": {"least": 0.0, "greatest": 0.1}, "Zr": -0.27}, {"Ag": -0.94}]}, "ground_state": {"method": "r²SCAN", "program": "dft", "energy_above_hull_meV_per_atom": 0, "magnetic_order": "none"}, "notes_on_the_results": {"notes": ["Another cut of this face, which the learned potential puts about as low or lower, wasn't calculated to the end or failed a check."]}, "run_times": {"this_property": ["The learned potential PET-OMat, first guess at the structure, which DFT may not use (14 atoms): 9 s on 4 vCPUs (AMD EPYC).", "The learned potential PET-OMat, screening and relaxations of candidate slabs, 3 runs (at most 128 atoms): from 1.7 min (1 face) to 13 min (12 faces) on 16 vCPUs (AMD EPYC), summing to 16 min.", "r²SCAN single point, 18 runs: from 18 s (28 atoms, 56 k-points) to 3.2 min (84 atoms, 28 k-points, cell with vacuum) on 16 vCPUs (AMD EPYC), summing to 16 min.", "r²SCAN single point, 4 runs: from 26 s (14 atoms, 112 k-points) to 55 s (28 atoms, 16 k-points, cell with vacuum) on 4 vCPUs (AMD EPYC), summing to 2.4 min.", "r²SCAN relaxation in a fixed cell, 6 runs (cell with vacuum): from 27 s (28 atoms, 9 k-points, 6 steps) to 2.3 min (84 atoms, 6 k-points, 10 steps) on 16 vCPUs (AMD EPYC), summing to 8.1 min.", "r²SCAN single point with band energies, 3 runs (cell with vacuum): from 48 s (42 atoms, 16 k-points, bands at 16 k-points) to 3.0 min (84 atoms, 8 k-points, bands at 17 k-points) on 16 vCPUs (AMD EPYC), summing to 5.8 min.", "r²SCAN single point with band energies, 2 runs (14 atoms, bands at 1 k-point): 14 s (48 k-points) and 17 s (4×4×4 k-mesh) on 4 vCPUs (AMD EPYC).", "HSE06 single point, 4 runs: from 23 s (14 atoms, 48 k-points) to 6.4 min (56 atoms, 6 k-points, cell with vacuum) on 16 vCPUs (AMD EPYC), summing to 13 min.", "Together these used 16 vCPU-hours.", "These runs were for 5 cuts of its faces together."]}}